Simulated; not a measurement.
{"formula": "ZrO2", "space_group": "Pca2_1", "property": "surface energy and band edges", "of": {"face": "(1 1 0)", "termination": "2 O, with O at 0.14 Å beneath it as cut"}, "method": {"name": "r²SCAN on a slab, with HSE06 for the band edges that are marked so", "program": "dft", "known_error": "In our tests on ten faces, ionisation energies were on average 0.4 eV off in HSE06 and 0.8 in r²SCAN, and up to 1.1 and 1.7 too low (MgO), and seven faces' affinities 0.3 and 0.4 eV off on average, and up to 0.9 and 1.2; the surface energy is untested."}, "notes": ["The band edges are the crystal's own, and leave out the face's states in the gap.", "The cut breaks 16.1 Zr–O (2.04 to 2.27 Å) bonds per nm², for the two new faces together.", "The slab is bare and stoichiometric. A learned potential (PET-OMat) chose its cut and starting positions, from which r²SCAN relaxed it, with its middle held. A reconstruction may have been missed.", "The remaining notes are on the crystal's structure and ground state.", "The gap in r²SCAN is typically 20 to 30% too narrow, by our tests."], "caution": "Some of these results are doubtful; see the notes after them.", "structure": {"cell": {"a": 5.287, "b": 5.073, "c": 5.098}, "sites": [["Zr", "4a", 0.0306, 0.2335, 0], ["O", "4a", 0.1341, 0.4322, 0.3584], ["O", "4a", 0.2294, 0.9636, 0.7512]], "relaxed_in": "r²SCAN", "starting_structure": "a calculated one from the Materials Project", "slab": {"atoms": 60, "thickness_A": 18.3, "surface_cell": {"a": 5.1, "b": 7.33, "gamma": 90.0}}}, "values": {"surface_energy_J_per_m2": 1.66, "ionisation_energy_eV": 6.19, "electron_affinity_eV": 1.79, "ionisation_energy_hse06_eV": 6.89, "electron_affinity_hse06_eV": 1.39, "gap_at_face_eV": 4.03, "filled_surface_states_above_valence_top_eV": 0.37, "tensile_surface_stress_averaged_over_directions_N_per_m": -0.6, "outer_atoms_move_out_from_slab_middle_A": {"O": -0.04}}, "measured": ["Measured on ZrO2 (phase not stated): electron affinity 2.5 eV.", "Measured on ZrO2 (phase not stated): electron affinity 2.07 eV.", "Measured on ZrO2 (monoclinic, P21/c): mean surface energy 1.9 J/m² (surface enthalpy, derived from experimental data).", "Measured on ZrO2 (monoclinic, P21/c): mean surface energy 3.4 J/m² (surface enthalpy, anhydrous surface, averaged over facets, calorimetry on nanoparticles).", "Measured on ZrO2 (amorphous): mean surface energy 0.5 J/m² (surface in air, drop solution calorimetry)."], "ground_state": {"method": "r²SCAN", "program": "dft", "energy_above_hull_meV_per_atom": 17, "magnetic_order": "none"}, "notes_on_the_results": {"notes": ["The surface stress isn't converged with thickness: a thinner slab gives -0.9 N/m.", "The remaining notes are on the crystal's structure and ground state.", "The crystal lies 17 meV per atom above another structure of this formula, a measured one (COD 2300296) in space group P2_1/c."]}, "run_times": {"this_property": ["The learned potential PET-OMat, first guess at the structure, which DFT may not use (12 atoms): 16 s on 4 vCPUs (AMD EPYC).", "The learned potential PET-OMat, screening and relaxations of candidate slabs, 4 runs (at most 128 atoms): from 65 s (1 face) to 4.5 min (12 faces) on 16 vCPUs, summing to 8.2 min.", "r²SCAN relaxation in a fixed cell, 5 runs (cell with vacuum): from 43 s (36 atoms, 12 k-points, 6 steps) to 2.2 min (60 atoms, 12 k-points, 7 steps) on 16 vCPUs (AMD EPYC), summing to 7.5 min.", "r²SCAN single point, 9 runs: from 10 s (12 atoms, 80 k-points) to 1.7 min (36 atoms, 16 k-points, cell with vacuum) on 4 vCPUs, summing to 5.9 min.", "r²SCAN single point (60 atoms, 12 k-points, cell with vacuum): 24 s on 16 vCPUs (AMD EPYC).", "r²SCAN single point with band energies, 2 runs (cell with vacuum): 1.7 min (60 atoms, 12 k-points, bands at 22 k-points) and 2.1 min (48 atoms, 16 k-points, bands at 28 k-points) on 16 vCPUs.", "r²SCAN single point with band energies, 2 runs (12 atoms, bands at 1 k-point): 4 s (36 k-points) and 5 s (54 k-points) on 4 vCPUs (AMD EPYC).", "HSE06 single point with band energies (12 atoms, 36 k-points, bands at 3 k-points): 17 s on 16 vCPUs (AMD EPYC).", "HSE06 single point, 2 runs (36 atoms, cell with vacuum): 94 s (9 k-points) and 3.0 min (6 k-points) on 16 vCPUs (AMD EPYC).", "Together these used 7.0 vCPU-hours.", "These runs were for 3 cuts of its faces together."]}}